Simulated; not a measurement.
{"material": "amorphous In₇₈Ge₂₂ oxide", "family": "amorphous oxide semiconductors", "design": {"base": "In", "second": "Ge", "second_percent": 22, "third": null, "third_percent": 0, "fourth": null, "fourth_percent": 0}, "nominal_atomic_percent": {"Ge": 8.43, "In": 29.89, "O": 61.69}, "method": "One cell of this glass, which learned potentials quenched from the melt and DFT then relaxed. One cell's values scatter about the glass's. Springs kept the hot anions from pairing. So fast a quench leaves more disorder than a real glass has, and the composition may really crystallise or unmix. VASP then calculated the cells in r²SCAN+rVV10 at one k-point, without spin. A cell counts as relaxed if no force is over 0.15 eV/Å. A learned potential proposes how the ions follow a strain or a field, and directions in which it slides are pinned. That can leave one cell's modulus a fifth too high. The moduli are Voigt's averages, an upper bound. Neighbours are counted within 1.32 times the cation's usual distance to its three nearest anions, and their means are over the cations. The mean bond length averages each kind of bond's median. The formation energy is from the elements' crystals and molecules, whose runs had their own cutoff and k-meshes, with no correction. The electrons' responses are plain r²SCAN's. ε∞ is from our DFT code, by perturbation theory on a 3×3×3 mesh, with the cells as VASP had relaxed them. The ions' part of κ is VASP's, with Born charges from a finite field at one k-point. The spectrum is VASP's, of independent electrons on a 3×3×3 mesh, with the empty bands raised by HSE06's shift. Tauc's line is fitted where α is 30,000 to 200,000 per cm, and no gap is given where it ends well below the cells' lowest transitions. The index is at 633 nm, from our DFT code's ε∞, with that spectrum's dispersion.", "check_against_measurements": {"summary": "Against measurements on dense films and bulk glasses of oxides and oxynitrides, this method's mean error, and its root-mean-square error in a change, were: density 1% low and 5% (45 cases); Young's modulus 18% low and 21% (29 cases); index 1% high and 3% (34 cases); dielectric constant κ 3% low and 37% (76 cases); Tauc gap 13% low and 23% (31 cases, and 1 with no value). Over amorphous materials of all sorts, they were 1% high and 2% for 50 bond lengths, and 1% high and 13% for 53 coordination numbers. No formation energy or thermal conductivity was compared. Those cases had ε∞ from VASP's finite field at one k-point, so the index and κ with our DFT code's ε∞ haven't been compared with measurements.", "properties": {"density": {"bar": "met", "least_change_taken_as_resolved": "12%"}, "Young's modulus": {"bar": "missed, with an error in a change of 21% (23% among films), against a bar of 11% and 64% for predicting no change", "least_change_taken_as_resolved": "26%"}, "refractive index": {"bar": "missed, with an error in a change of 4.1% among films, against a bar of 3.5% and 19% for predicting no change", "least_change_taken_as_resolved": "7%"}, "dielectric constant κ": {"bar": "missed, with an error in a change of 37% (45% among films), against a bar of 15% and 90% for predicting no change", "least_change_taken_as_resolved": "57%"}, "mean bond length": {"bar": "missed, with an error in a change of 2.7% among films, against a bar of 2% and 22% for predicting no change", "least_change_taken_as_resolved": "4%"}, "mean coordination number": {"bar": "missed, with an error in a change of 13% (15% among films), against a bar of 10% and 69% for predicting no change", "least_change_taken_as_resolved": "17%"}}}, "atoms_in_the_cell": {"Ge": 8, "In": 30, "O": 61}, "density_g_per_cm3": 6.231, "youngs_modulus_gpa": 90.682, "mean_coordination": 5.263, "mean_bond_length_angstrom": 2.09, "formation_energy_ev_per_atom": -1.757, "static_dielectric_constant": 13.164, "refractive_index": 2.087, "bulk_modulus_gpa": 88.475, "shear_modulus_gpa": 34.112, "electronic_dielectric_constant": 4.123, "hse06_gap_between_levels_at_gamma_ev": 2.332, "failures": [], "structure_from_the_learned_potential": {"cubic_cell_side_angstrom": 11.045, "positions_angstrom": {"Ge": [[6.976, 6.743, 0.142], [6.617, 7.722, 5.466], [10.671, 3.175, 2.528], [2.268, 9.487, 6.464], [1.828, 6.494, 2.613], [1.036, 0.213, 10.133], [6.481, 0.149, 9.324], [5.246, 2.148, 0.56]], "In": [[0.386, 8.562, 0.138], [9.431, 10.387, 8.307], [7.126, 1.802, 3.382], [7.409, 6.329, 7.969], [10.793, 4.55, 7.505], [10.282, 7.551, 5.98], [1.599, 4.71, 5.04], [8.293, 3.778, 0.894], [4.914, 10.489, 4.644], [6.03, 5.253, 2.852], [3.737, 5.484, 0.042], [3.931, 6.917, 5.398], [8.469, 2.781, 8.618], [0.833, 3.284, 10.424], [5.337, 3.225, 8.474], [2.778, 3.188, 2.344], [8.614, 4.812, 4.75], [2.233, 2.217, 7.492], [1.615, 1.017, 4.383], [4.649, 3.327, 5.081], [10.025, 6.03, 10.076], [9.904, 1.989, 5.727], [4.701, 8.424, 9.137], [9.156, 0.613, 0.758], [2.114, 6.374, 8.328], [8.676, 10.279, 4.887], [3.45, 10.377, 1.423], [9.383, 7.108, 2.488], [6.412, 9.653, 1.314], [0.267, 9.662, 3.235]], "O": [[10.699, 0.332, 4.578], [10.477, 4.128, 1.031], [6.719, 9.411, 5.061], [2.402, 3.999, 0.474], [5.76, 0.612, 10.899], [8.219, 2.191, 10.63], [1.284, 4.804, 2.923], [5.538, 10.133, 8.35], [7.342, 7.802, 1.501], [4.225, 4.418, 3.22], [4.931, 9.852, 2.719], [9.517, 8.749, 3.85], [3.003, 6.838, 1.421], [9.103, 2.256, 2.266], [8.142, 5.288, 2.565], [7.636, 0.025, 2.167], [8.04, 10.513, 9.879], [9.071, 3.784, 6.601], [2.699, 8.507, 7.895], [3.734, 9.055, 5.517], [1.696, 4.177, 8.614], [6.68, 7.482, 9.618], [0.827, 8.956, 5.646], [10.475, 10.111, 1.319], [2.215, 6.783, 4.288], [1.965, 10.091, 0.037], [5.662, 7.354, 6.927], [10.139, 6.216, 4.359], [9.117, 9.217, 6.691], [10.296, 3.532, 4.205], [9.52, 6.461, 8.042], [6.728, 3.842, 4.432], [0.741, 3.007, 6.305], [4.773, 9.152, 0.094], [2.288, 0.234, 6.36], [4.844, 3.393, 10.442], [9.732, 1.293, 7.741], [10.981, 1.387, 10.833], [0.566, 7.701, 2.238], [3.51, 5.031, 6.069], [2.644, 2.77, 4.487], [0.961, 2.046, 2.46], [8.048, 5.435, 10.68], [3.852, 1.531, 1.443], [9.671, 7.462, 0.425], [0.109, 9.961, 9.352], [7.99, 6.701, 5.837], [5.651, 5.804, 0.836], [10.121, 4.0, 9.398], [4.194, 2.514, 7.009], [0.838, 6.088, 6.624], [6.367, 2.935, 1.688], [6.692, 1.59, 8.354], [5.247, 1.398, 4.321], [5.676, 6.923, 4.196], [2.186, 10.468, 3.177], [2.07, 1.395, 9.367], [6.974, 4.359, 8.236], [3.961, 6.422, 9.268], [0.919, 6.845, 9.987], [8.077, 1.148, 5.107]]}}, "structure_relaxed_by_dft": {"cubic_cell_side_angstrom": 11.005, "positions_angstrom": {"Ge": [[6.969, 6.749, 0.148], [6.602, 7.72, 5.455], [10.654, 3.226, 2.514], [2.243, 9.448, 6.441], [1.829, 6.455, 2.573], [1.048, 0.186, 10.08], [6.445, 0.139, 9.291], [5.222, 2.136, 0.559]], "In": [[0.389, 8.518, 0.134], [9.381, 10.333, 8.274], [7.106, 1.83, 3.383], [7.394, 6.316, 7.954], [10.746, 4.54, 7.478], [10.229, 7.523, 5.962], [1.561, 4.703, 5.015], [8.247, 3.77, 0.882], [4.868, 10.486, 4.634], [6.008, 5.265, 2.845], [3.754, 5.434, 0.024], [3.914, 6.898, 5.395], [8.429, 2.763, 8.597], [0.84, 3.25, 10.377], [5.299, 3.245, 8.413], [2.776, 3.166, 2.328], [8.588, 4.8, 4.737], [2.232, 2.203, 7.46], [1.585, 1.03, 4.353], [4.621, 3.339, 5.056], [10.011, 5.976, 10.065], [9.864, 1.976, 5.725], [4.678, 8.382, 9.103], [9.15, 0.615, 0.791], [2.125, 6.329, 8.292], [8.621, 10.263, 4.816], [3.443, 10.302, 1.422], [9.354, 7.08, 2.477], [6.412, 9.64, 1.318], [0.277, 9.589, 3.258]], "O": [[10.636, 0.328, 4.551], [10.436, 4.157, 0.997], [6.678, 9.412, 5.059], [2.391, 3.983, 0.467], [5.759, 0.594, 10.893], [8.192, 2.161, 10.607], [1.252, 4.767, 2.881], [5.458, 10.113, 8.323], [7.32, 7.78, 1.539], [4.19, 4.437, 3.196], [4.93, 9.82, 2.723], [9.464, 8.688, 3.85], [2.992, 6.816, 1.369], [9.077, 2.289, 2.268], [8.127, 5.269, 2.56], [7.646, 0.021, 2.23], [7.999, 10.448, 9.853], [9.018, 3.772, 6.586], [2.678, 8.458, 7.865], [3.703, 9.026, 5.481], [1.71, 4.145, 8.585], [6.675, 7.493, 9.583], [0.814, 8.911, 5.592], [10.456, 10.067, 1.337], [2.223, 6.728, 4.251], [1.975, 10.019, 0.023], [5.646, 7.336, 6.917], [10.144, 6.175, 4.349], [9.064, 9.195, 6.639], [10.278, 3.524, 4.208], [9.504, 6.45, 8.025], [6.69, 3.855, 4.43], [0.727, 2.984, 6.291], [4.773, 9.098, 0.1], [2.251, 0.235, 6.339], [4.827, 3.384, 10.395], [9.705, 1.281, 7.735], [10.95, 1.361, 10.783], [0.565, 7.665, 2.221], [3.493, 5.013, 6.076], [2.621, 2.778, 4.472], [0.948, 2.046, 2.428], [8.015, 5.421, 10.626], [3.824, 1.508, 1.433], [9.62, 7.441, 0.412], [0.109, 9.897, 9.3], [7.97, 6.68, 5.813], [5.646, 5.792, 0.831], [10.087, 3.959, 9.359], [4.188, 2.472, 6.959], [0.844, 6.074, 6.601], [6.331, 2.942, 1.689], [6.648, 1.594, 8.333], [5.215, 1.426, 4.281], [5.655, 6.912, 4.187], [2.188, 10.428, 3.175], [2.1, 1.361, 9.328], [6.949, 4.353, 8.224], [3.981, 6.367, 9.208], [0.935, 6.8, 9.955], [8.025, 1.169, 5.118]]}}, "run_times": ["r²SCAN response to a field in our DFT code, 4 runs (99 to 102 atoms): 27 to 30 s each on one H100."]}